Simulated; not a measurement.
{"formula": "Sr4Mg3Al5", "space_group": "P6_3/mmc", "property": "orbital make-up of the electronic states", "method": {"name": "r²SCAN, with Löwdin's projections of the states", "program": "our DFT code", "known_error": "In our tests on 61 crystals, our DFT code and VASP agreed within 0.05 eV on a centre and 1 point on a share nine times in ten, but another choice of orbitals often changes a share by 10 to 60% of itself, and typically moves a centre by 0.1 eV, or by 0.3 for an early metal's d and 0.7 for a metal's p."}, "notes": ["Our DFT code projects the states on free atoms' orbitals, made orthogonal by Löwdin's method, and our own script averages over energy, so counts and shares are approximate.", "A shell's centre is the mean energy of the middle 80% of its filled states, over all its element's atoms, and its marks are the means around their 10% and 90% points. Its count includes its share of the bonds, so a formally empty shell has one too.", "Energies are from the Fermi level, and states are counted down to −17 eV. A shell may have gaps between its marks, so its centre is a mean and needn't be a level. Weight in a distant band can pull a mark far out, and the centre too.", "Densities of states are of both spins, and are converged to about 5%, except beside narrow peaks and in dips. Those at the Fermi level are averaged over about 0.1 eV, so beside a steep edge they take in its tail.", "The rest of the states lies in shells that aren't named, such as most elements' outer s, or in no orbital, as between the atoms. Most metals' empty p shells aren't projected on, so their neighbours' counts and shares take in part of that weight.", "The empty d shell of Sr is projected on for the shares, and not for the counts.", "The d shell of Sr is wide enough to take in part of the neighbours' states, so its weight at the Fermi level can be too high."], "structure": {"cell": {"a": 6.054, "c": 19.863}, "sites": [["Sr", "4e", 0, 0, 0.1021], ["Sr", "4f", "1/3", "2/3", 0.1615], ["Mg", "6g", 0.5, 0, 0], ["Al", "4f", "1/3", "2/3", 0.6419], ["Al", "6h", 0.8356, 0.6712, 0.25]], "relaxed_in": "r²SCAN", "starting_structure": "a calculated one from the Materials Project"}, "values": {"filled_shells": {"Al 3p": {"electrons_per_atom": 2.7, "centre_eV": -2.4, "lower_mark_eV": -5.8, "upper_mark_eV": -0.6}}, "states_at_the_fermi_level_per_eV_per_atom": 0.42, "mean_states_per_eV_per_atom_in_ranges_from_the_fermi_level": {"−1.5 to 0 eV": 0.49, "−0.3 to 0 eV": 0.45, "0 to 0.3 eV": 0.39, "0 to 1.5 eV": 0.52}, "shares_at_the_fermi_level_percent": {"Sr 4d": 42, "Al 3p": 32, "the rest": 26}, "states_at_the_fermi_level_per_eV_per_atom_of_its_element": {"Sr 4d": 0.53, "Al 3p": 0.33}}, "ground_state": {"method": "r²SCAN", "program": "our DFT code", "energy_above_hull_meV_per_atom": 14, "magnetic_order": "none"}, "notes_on_the_results": {"notes": ["Within 1.5 eV of the Fermi level the density of states, per eV and atom and averaged over about 0.1 eV, is highest (0.67) at +1.25 eV. Within 1.5 eV of the Fermi level it is lowest (0.37) at the upper end of that range."]}, "run_times": {"this_property": ["Our DFT code, r²SCAN single point with density of states, 2 runs (24 atoms, 147 k-points, 676-point k-mesh for the density of states): 28 to 40 s each on 16 vCPUs (AMD EPYC).", "Of these, the runs added for the analysis of the shells (methods run: r²SCAN) used 11 vCPU-minutes.", "Of these, the runs added for the analysis of the Fermi level (methods run: r²SCAN) used 7.5 vCPU-minutes.", "A calculation may also rest on runs that weren't added for it."]}}